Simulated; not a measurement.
{"formula": "Sc4Mg", "space_group": "I4/m", "property": "Bader charges", "method": {"name": "r²SCAN, with Bader's analysis of the density", "program": "our DFT code", "known_error": "In our tests on over 100 crystals, our DFT code's and VASP's mean charges of an element differed by 0.01 e in the median, and by about 0.3 e at most, in perchlorates, where our DFT code's match a calculation with all the electrons."}, "notes": ["A Bader charge is not an oxidation state: in a salt it's usually smaller, and in an alloy it also counts how the atoms share the space.", "Our own script averages the atoms' charges, and gives any maximum of the density on a bond between two like atoms of a non-metal or metalloid to those atoms.", "Electrons between the atoms, as in an electride, count as an atom's unless the density has a maximum there.", "The remaining notes are on the crystal's structure and ground state.", "r²SCAN can give a metal moments that are too large, or that the real one lacks, and can choose the wrong order."], "caution": "The crystal's structure or ground state is in some doubt; see the notes after the results.", "values": {"mean_charges_e": {"Sc": 0.19, "Mg": -0.41}, "mean_basin_volumes_Å3": {"Sc": 23.9, "Mg": 24.9}, "electrons_outside_the_atoms_per_formula_unit": 0.36}, "structure": {"cell": {"a": 7.384, "c": 4.533}, "sites": [["Sc", "8h", 0.1957, 0.3946, 0], ["Mg", "2a", 0, 0, 0]], "relaxed_in": "r²SCAN", "starting_structure": "a calculated one from the Alexandria database"}, "ground_state": {"method": "r²SCAN", "program": "our DFT code", "energy_above_hull_meV_per_atom": 67, "magnetic_order": "ferromagnetic"}, "notes_on_the_results": {"notes": ["The density has maxima away from the nuclei, whose 0.36 electrons per formula unit belong to no atom.", "The basins leave out 2% of the cell, where the density is under 0.001 electrons per bohr³ or belongs to no atom.", "The remaining notes are on the crystal's structure and ground state.", "Another structure of this formula, one from Alexandria in space group I4/mmm, lies 39 meV per atom below the crystal."]}, "run_times": {"this_property": ["Our DFT code, r²SCAN single point with Bader charges (5 atoms, 768 k-points, spin-polarised): 65 s on 4 vCPUs (Intel Xeon)."]}}